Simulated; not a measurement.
{"formula": "Ta4Co5As5", "space_group": "I-4", "property": "Bader charges", "method": {"name": "r²SCAN, with Bader's analysis of the density", "program": "our DFT code", "known_error": "In our tests on over 100 crystals, our DFT code's and VASP's mean charges of an element differed by 0.01 e in the median, and by about 0.3 e at most, in perchlorates, where our DFT code's match a calculation with all the electrons."}, "notes": ["Sites are numbered by element in the order of the structure's list, and are given only where an element's atoms differ by 0.05 e or more.", "A Bader charge is not an oxidation state: in a salt it's usually smaller, and in an alloy it also counts how the atoms share the space.", "Our own script averages the atoms' charges, and gives any maximum of the density on a bond between two like atoms of a non-metal or metalloid to those atoms.", "The values leave out spin–orbit coupling.", "The remaining notes are on the crystal's structure and ground state.", "The gap in r²SCAN is typically 20 to 30% too narrow, by our tests."], "structure": {"cell": {"a": 8.854, "c": 5.656}, "sites": [["Ta", "8g", 0.0979, 0.2003, 0.2517], ["Co", "2a", 0, 0, 0], ["Co", "8g", 0.1061, 0.7095, 0.4876], ["As", "2c", 0, 0.5, 0.25], ["As", "8g", 0.0946, 0.2124, 0.7512]], "relaxed_in": "r²SCAN", "starting_structure": "a calculated one from the Open Quantum Materials Database"}, "values": {"mean_charges_e": {"Ta": 1.41, "Co": -0.5, "As": -0.63}, "charges_of_unlike_sites_e": {"Co1": -0.68, "Co2": -0.45, "As1": -0.69, "As2": -0.62}, "mean_basin_volumes_Å3": {"Ta": 13.9, "Co": 13.1, "As": 20.1}}, "ground_state": {"method": "r²SCAN", "program": "our DFT code", "energy_above_hull_meV_per_atom": 0, "magnetic_order": "none"}, "run_times": {"this_property": ["Our DFT code, r²SCAN single point with Bader charges (14 atoms, 180 k-points): 80 s on 4 vCPUs (AMD EPYC)."]}}